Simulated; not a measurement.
{"series": "Adatoms on Rh(111) with a quarter monolayer of S", "what_changes": "the adatom", "about": "These values are gathered from the members' own records, and the series may have further members that aren't given here. A pair of members is compared in the methods that have both. The methods disagree on it if two put it in opposite orders, each by more than any stated margin, and it's otherwise too close to tell if one is within that margin. Signs are counted likewise. A percentage is null where the mean size is within the margin. Agreement between methods doesn't show that they're right.", "quantities": [{"quantity": "barrier for hopping, in the easiest direction, in eV", "methods_and_checks": ["Plane-wave PAW in the DFT code. Sites and paths were searched on a learned potential that was corrected to each member's first method, and were converged in every semilocal one, while any hybrid's values are single points. A barrier for hopping is the highest saddle on the lowest route that was found from the adatom's lowest site to a copy of it, less that site's energy. On flat faces, mostly of metals, r²SCAN+rVV10's barriers have a median error of 26% against 87 measurements, which misses our mark of 20%. No strained, capped, alloyed or partly covered metal was among them."], "members": [{"member": "Co", "note": "Its own record lists a doubt. In PBEsol, r²SCAN+rVV10 and RPBE its slab has a lower, reconstructed top layer, from which any adsorption energy counts.", "PBEsol": 0.431, "r²SCAN+rVV10": 0.51, "RPBE": 0.475}, {"member": "Cu", "note": "Its own record lists a doubt.", "PBEsol": 0.261, "RPBE": 0.215}, {"member": "Ru", "note": "Its own record lists a doubt, and the adatom is only metastable on the surface. A rearranged structure has an adsorption energy of -5.80 eV in PBEsol. In PBEsol, r²SCAN+rVV10 and RPBE its slab has a lower, reconstructed top layer, from which any adsorption energy counts.", "PBEsol": 0.55, "r²SCAN+rVV10": 0.5, "RPBE": 0.504}, {"member": "Rh", "note": "Its own record lists a doubt. In PBEsol, r²SCAN+rVV10 and RPBE its slab has a lower, reconstructed top layer, from which any adsorption energy counts.", "PBEsol": 0.592, "r²SCAN+rVV10": 0.546, "RPBE": 0.532}, {"member": "W", "note": "Its own record lists a doubt. In PBEsol, r²SCAN+rVV10 and RPBE its slab has a lower, reconstructed top layer, from which any adsorption energy counts.", "PBEsol": 0.838, "r²SCAN+rVV10": 0.788}]}, {"quantity": "adsorption energy, in eV", "methods_and_checks": ["Plane-wave PAW in the DFT code. Sites and paths were searched on a learned potential that was corrected to each member's first method, and were converged in every semilocal one, while any hybrid's values are single points. An adsorption energy is from the clean slab and the free atom, and is negative where the atom binds. Against 26 measured adsorption energies of metal atoms, nearly all on metals, r²SCAN+rVV10's median error is 26% (0.53 eV; always guessing the measured median gives 15%), and it binds too strongly in 21. That misses our mark of 10%."], "members": [{"member": "Co", "note": "Its own record lists a doubt. In PBEsol, r²SCAN+rVV10 and RPBE its slab has a lower, reconstructed top layer, from which any adsorption energy counts.", "PBEsol": -4.556, "r²SCAN+rVV10": -3.917, "RPBE": -3.247}, {"member": "Cu", "note": "Its own record lists a doubt.", "PBEsol": -3.373, "r²SCAN+rVV10": -3.445, "RPBE": -2.44}, {"member": "Ru", "note": "Its own record lists a doubt, and the adatom is only metastable on the surface. A rearranged structure has an adsorption energy of -5.80 eV in PBEsol. In PBEsol, r²SCAN+rVV10 and RPBE its slab has a lower, reconstructed top layer, from which any adsorption energy counts.", "PBEsol": -5.659, "r²SCAN+rVV10": -4.844, "RPBE": -4.112}, {"member": "Rh", "note": "Its own record lists a doubt. In PBEsol, r²SCAN+rVV10 and RPBE its slab has a lower, reconstructed top layer, from which any adsorption energy counts.", "PBEsol": -5.461, "r²SCAN+rVV10": -4.609, "RPBE": -3.948}, {"member": "W", "note": "Its own record lists a doubt. In PBEsol, r²SCAN+rVV10 and RPBE its slab has a lower, reconstructed top layer, from which any adsorption energy counts.", "PBEsol": -7.067, "r²SCAN+rVV10": -6.307, "RPBE": -5.754}], "agreement": {"margin": 0.02, "all methods": {"on_each_member's_sign": {"agree": 5, "disagree": 0}, "on_each_pair's_order": {"agree": 10, "disagree": 0}}, "r²SCAN+rVV10 against PBEsol": {"on_each_member's_sign": {"agree": 5, "disagree": 0}, "on_each_pair's_order": {"agree": 10, "disagree": 0}, "mean_difference": 0.599, "mean_absolute_difference_as_percent_of_the_mean_size": 12.0, "mean_absolute_difference_in_changes_between_members_as_percent_of_their_mean_size": 23.8}, "RPBE against PBEsol": {"on_each_member's_sign": {"agree": 5, "disagree": 0}, "on_each_pair's_order": {"agree": 10, "disagree": 0}, "mean_difference": 1.32, "mean_absolute_difference_as_percent_of_the_mean_size": 25.3, "mean_absolute_difference_in_changes_between_members_as_percent_of_their_mean_size": 16.9}}}]}